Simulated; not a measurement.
{"formula": "Sr2MnCrN4", "space_group": "Pmmn", "property": "refractive index and optical absorption", "method": {"name": "r²SCAN by independent particles, moved to HSE06's gap, without excitons, local fields, phonons or spin–orbit coupling", "program": "dft", "known_error": "We have no test on magnets, and in our tests on 54 other crystals with direct gaps over 1.2 eV, it missed the refractive index measured below the gap by 3% on average."}, "notes": ["The onsets share the error of HSE06's gap. In our tests on 44 magnetic insulators of 3d metals, HSE06 missed the measured gap, mostly an edge of absorption, by 0.7 eV on average, and was usually too wide.", "The remaining notes are on the crystal's structure and ground state.", "r²SCAN can choose the wrong magnetic order, or give one to a crystal that really has none."], "caution": "Some of these results are doubtful; see the notes after them.", "structure": {"origin_choice": 2, "cell": {"a": 5.661, "b": 6.902, "c": 6.018}, "sites": [["Sr", "4e", 0.25, 0.0026, 0.2531], ["Mn", "2a", 0.25, 0.25, 0.7143], ["Cr", "2b", 0.25, 0.75, 0.6852], ["N", "4e", 0.25, 0.5291, 0.8323], ["N", "4f", 0.5083, 0.25, 0.491]], "relaxed_in": "r²SCAN", "starting_structure": "a calculated one from the Alexandria database"}, "values": {"refractive_index_at_long_wavelengths": 2.94, "electronic_permittivity": 8.67, "refractive_index_at_589_nm": 3.58, "refractive_index_at_589_nm_by_polarisation": {"along a": 3.58, "along b": 4.02, "along c": 3.16}, "birefringence_at_long_wavelengths": 0.38, "birefringence_at_589_nm": 0.905, "abbe_number": null, "onset_of_direct_absorption_at_1_per_μm_eV": 1.68, "onset_above_band_gap_eV": 0.14, "onset_of_direct_absorption_at_10_per_μm_eV": 1.95, "direct_absorption_at_589_nm_per_μm": 16, "efficiency_of_an_ideal_solar_cell_0.5_μm_thick_by_direct_absorption_percent": 26.1}, "ground_state": {"method": "r²SCAN", "program": "dft", "energy_above_hull_meV_per_atom": 73, "magnetic_order": "antiferromagnetic"}, "notes_on_the_results": {"notes": ["Every transition is moved up by 0.86 eV, which makes the least direct gap 1.67 eV, as in HSE06. The band gap in HSE06 is 1.54 eV, and without phonons nothing is absorbed between the two.", "The transition across r²SCAN's least direct gap is weak: its Kane energy 2|p|²/m is 0.05 eV, as a mean over polarisations (0.01 along a, 0.13 along b and 0.00 along c). The first transition at that point whose mean Kane energy is 1 eV or more lies 2.12 eV higher.", "The polarisations' onsets lie close together: their spread, from where one reaches 1 per μm to where all do, is 0.06 eV.", "Up to 9 eV, the mean ε₂, smoothed by 0.1 eV, has a peak of 8.8 at 3.3 eV.", "Light of 589 nm lies above the direct gap, so the index there is the real part of a complex one, which we haven't tested and which can change fast with the wavelength. The mean index doesn't rise from 656 nm to 486, where it is 3.64 and 3.42, so it has no Abbe number.", "Sunlight (AM1.5G) offers 27.6 mA/cm² above the band gap of 1.54 eV, of which a film 500 nm thick on a mirror, with no reflection at its front, absorbs 22.9 by direct transitions. With only the radiative loss of a perfect absorber with that gap, a film's efficiency would be 26.1%. That is as uncertain as the absorption near the edge.", "The shift exceeds the gap that it corrects, so the strength of the absorption near the edge is uncertain. Where that absorption is strong, the index is uncertain too, even at long wavelengths. In a magnet one shift for all transitions is crude, and those within an ion's own shell, which colour many such crystals, are missing. Its magnetic order, with its orbitals, has less symmetry than the given structure, and so adds to any difference between polarisations. Domains, or warmth, would average that part out.", "The order of its spins splits polarisations that the given structure makes alike, so the spread of the onsets is unsure, and the birefringence may owe something to that order.", "The remaining notes are on the crystal's structure and ground state.", "Without a U, the gap in r²SCAN of a compound with moments on an open d shell can be several times too narrow."]}, "run_times": {"this_property": ["HSE06 single point with band energies (32 atoms, 16 k-points, bands at 4 k-points, spin-polarised): 2.0 min on 16 vCPUs (AMD EPYC).", "r²SCAN single point with independent-particle optics (32 atoms, 90 k-points, 317 bands, k·p interpolation between the k-points, spin-polarised): 3.5 min on 16 vCPUs (AMD EPYC).", "r²SCAN single point with independent-particle optics (32 atoms, 90 k-points, 1 k-point for the optics, 122 empty bands, spin-polarised): 74 s on 16 vCPUs (AMD EPYC).", "Together these used 1.8 vCPU-hours."]}}